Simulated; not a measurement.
{"reaction": "[Ga(H₂O)₆]³⁺ + Br⁻ ⇌ [GaBr(H₂O)₅]²⁺ + H₂O", "what": "Binding of Br⁻, to give Ga(III) with 1 × bromide, at a net charge of +2", "ligand": {"name": "bromide", "as_a_neutral_molecule": "HBr", "SMILES_without_its_movable_protons,_and_with_its_donors_numbered": "[Br-:1]"}, "about": "An equilibrium in water at 25 °C and infinite dilution, of the sort that decides what wet etches, cleans and polishes dissolve and keep in solution. A complex here has one central atom, and is given in its lowest form found, with whatever number of bound waters that has. Ions and ligands are crossed to fill series, so many of these species would really precipitate, polymerise or react further, or form too slowly to be seen, and none of that is considered.", "series": ["Binding of Br⁻, to give M(III) with 1 × bromide, at a net charge of +2", "Binding of L, with a charge of −1, to give Ga(III) with 1 × L, at a net charge of +2", "Binding of Br⁻, to give Ga(III) with n × bromide, at a net charge of +3 − n"], "method": {"solvent": "There are two models of the water, both inside a continuum. The fuller one gives each solute 12 explicit outer waters, beyond any that are bound to its centre. The other has no outer waters. The continuum has no hydrogen bonds, and hydrates small or highly charged ions too weakly, so without outer waters a reaction that neutralises charge is often too favourable by many powers of ten.", "structures": "The learned potential OrbMol-v2, with a cheap continuum and corrections from DFT, searched the number of bound waters, the donors, the protons' places, the shape and the conformation. The lowest forms were then relaxed in B3LYP-D4 by PySCF, in C-PCM water with SMD's radii, with def2-SVP on H to F, def2-TZVP on heavier atoms (less the main groups' f functions), and diffuse functions on N, chalcogens and halogens. They were ranked by their free energy in ωB97M-V, the main method, less 8 kJ/mol for each bound water, which is our estimate of its gain from outer waters. The lowest was given outer waters, as were any close second and any likely form with one or two more bound waters, which may last only among outer ones. The lowest of those was then taken, by that method and the potential's vibrations, or by DFT's own where those were in doubt. It's used in every method. The model with no outer waters uses the form from which that cluster was begun, which needn't be its own lowest. Except under its clusters, a species is described below as it is with no outer waters.", "outer_waters": "The learned potential searched about 250 arrangements of the outer waters on that form, and B3LYP-D4 relaxed the whole of the likeliest cluster in which the solute keeps its protons and ligands. Its vibrations are from one-sided differences of DFT's forces, less the potential's estimate of their anharmonic error. A solute X has the chemical potential of X(H₂O)₁₂, less that of (H₂O)₁₂ at a twelfth of the liquid's concentration. One minimum so stands for the liquid's many arrangements. Bound waters may come off as it relaxes, which leaves more than 12 outer ones, and those further ones are subtracted at water's own chemical potential. The solute's conformation isn't searched again among the waters, so it may keep an inner hydrogen bond that they would really open. A free ligand, or an ion with only water's ligands, usually has the mean of two or three independent searches. Any CCSD(T) value with outer waters is ωB97M-V's, plus what CCSD(T) changes in the reaction without them, in which each proton is for this counted as H₃O⁺ less H₂O. There is none if a species has another form among the waters.", "free_energies": "All methods share the terms for nuclear motion: a rigid rotor with B3LYP-D4's unscaled harmonic vibrations, from differences of its forces, with Grimme's free-rotor entropy for modes under about 100 cm⁻¹. Small imaginary wavenumbers, which waters' nearly free turns often give, count as real. The terms include the spin's multiplicity and the symmetry number, which for a complex and its clusters is that of its donors on the nearest ideal polyhedron, halved if it's chiral and its ligand isn't. A linear complex has the whole molecule's, if that is larger. Other forms, conformers and orbital degeneracy aren't counted. Solutes are at 1 mol/L, and water is the pure liquid.", "energies": "Final energies are single points by PySCF, in the def2-TZVPD basis with density fitting, in SMD's continuum of water at 25 °C, with SMD18's radii for Br and I and at least 2 Å for each metal. Elements past Kr have def2's scalar-relativistic core potentials, and there is no other relativity, no spin–orbit coupling and no counterpoise correction. The second continuum is C-PCM, with 1.2 times the van der Waals radii (1.32 Å for H, and at least 2.4 Å for metals) and no surface tensions. The values in a vacuum are on the same structures. There most ions with two or more negative charges don't bind their last electrons, which only the basis holds in. CCSD(T) is a composite estimate of its basis limit in a vacuum, with ωB97M-V's solvation energy added: Hartree–Fock in quadruple zeta, MP2's correlation extrapolated from triple and quadruple zeta (both by PySCF), and Psi4's DLPNO-CCSD(T) less its local MP2 in triple zeta, with its normal cut-offs, but for a tight one on pairs and looser ones on triples. The bases are jun-cc-pV(n+d)Z for H, B to F and Al to Cl, cc-pwCVnZ for the d block, and aug-cc-pwCVnZ less its highest diffuse shell for the heavier p block, with core potentials from Cu on. The d block's outer cores and the heavier p block's d shells are correlated, and other cores are frozen. On 14 small reactions of ours, the local approximation was 0.014 eV (0.6% of their mean size) from canonical CCSD(T) on average, and at most 0.04 eV (3%), and bound every complex a little too weakly.", "water": "With outer waters, a water molecule's chemical potential is the step from (H₂O)₁₂ to (H₂O)₁₃, by the means of about 16 searches of each. Without them, it's that of one molecule in the continuum, at 55.34 mol/L.", "properties": "Charges, spins and Wiberg's bond orders are of ωB97M-V's orbitals in SMD, in intrinsic atomic orbitals that are built on the free atoms' Hartree–Fock orbitals. The frontier levels are that calculation's too, where the lowest empty one is often a diffuse state, and the dipole is about the centre of mass.", "tests": "Of 464 species that were searched again with twice the starts, 13 came out over 14 kJ/mol lower with outer waters, which is 2.5 powers of ten in a constant, and 13 as much higher. The largest fall was 25 kJ/mol. Of 925 searches of outer waters on ions that had several, 1 ended over 25 kJ/mol above their middle one, or the lower of two. Such a stray is left out, but wouldn't be noticed in a complex with a ligand, which nearly always has only one. In 189 reactions with no outer waters, ωB97M-V/def2-QZVPPD was 2.9 kJ/mol from the main method on average (4.2% of their free energies' mean size). In 189 reactions with no outer waters, ωB97M-V by Psi4 was 0.9 kJ/mol from the main method on average (1.3% of their free energies' mean size).", "runs": "The runs below include those on rival forms, whose warnings needn't apply to the forms that are used."}, "results": [{"model": "with 12 outer waters", "equation": "[Ga(H₂O)₆]³⁺ + Br⁻ ⇌ [GaBr(H₂O)₅]²⁺ + H₂O", "known_error": "Against 553 binding constants that were measured, or follow from measured constants, ωB97M-V's values with 12 outer waters were 2.5 powers of ten off on average (50% of their mean size), with a mean error of +1.8. The other methods' average misses were: PBE0-D3(BJ) 3.3, r²SCAN-D4 2.9, CCSD(T) 2.5 (on 131). Between like-charged cases that differ only in the ion or the ligand, the 2741 changes were off by 67% of their measured mean size, and 92% of the 1754 of a power of ten or more had the right sign. Within one oxidation state, the 2708 changes were off by 67% of their measured mean size, and 92% of the 1736 of a power of ten or more had the right sign. The check of ωB97M-V, whose marks were 2 powers of ten, 50% and 85%, was missed. For the 270 with a ligand that we class, like this one, as binding by one donor, the mean error was +0.3, with a standard deviation of 1.9. For the 51 with this case's charges, the mean error was +0.3, with a standard deviation of 2.1. For the 7 with this ion, the mean error was +3.3, with a standard deviation of 3.2. For the 9 with this ligand, the mean error was −0.7, with a standard deviation of 1.3.", "scatter": "Independent searches of one solute's outer waters scatter by about 6 kJ/mol, which here is a standard deviation of about 1.3 in the value.", "log₁₀ K of binding": {"ωB97M-V": -2.6, "PBE0-D3(BJ)": -2.7, "r²SCAN-D4": -3.2, "CCSD(T)": -0.9}, "agreement": "The 4 methods agree in sign, and span 2.3, or 88% of ωB97M-V's value. They share the structures and the model of the water, whose errors aren't in that spread."}, {"model": "with no outer waters", "equation": "[Ga(H₂O)₆]³⁺ + Br⁻ ⇌ [GaBr(H₂O)₅]²⁺ + H₂O", "known_error": "Against 553 binding constants that were measured, or follow from measured constants, ωB97M-V's values with no outer waters were 9.3 powers of ten off on average (185% of their mean size), with a mean error of +9.3. The other methods' average misses were: PBE0-D3(BJ) 10.0, r²SCAN-D4 10.1, LC-ωPBE-D3(BJ) 10.4, CCSD(T) 9.1 (on 188). Between like-charged cases that differ only in the ion or the ligand, the 2741 changes were off by 121% of their measured mean size, and 93% of the 1754 of a power of ten or more had the right sign. Within one oxidation state, the 2708 changes were off by 120% of their measured mean size, and 93% of the 1736 of a power of ten or more had the right sign. The check of ωB97M-V, whose marks were 2 powers of ten, 50% and 85%, was missed. For the 270 with a ligand that we class, like this one, as binding by one donor, the mean error was +6.9, with a standard deviation of 5.1. For the 51 with this case's charges, the mean error was +10.5, with a standard deviation of 5.4. For the 7 with this ion, the mean error was +16.2, with a standard deviation of 8.6. For the 9 with this ligand, the mean error was +8.0, with a standard deviation of 1.6.", "log₁₀ K of binding": {"ωB97M-V": 8.2, "PBE0-D3(BJ)": 9.1, "r²SCAN-D4": 8.5, "LC-ωPBE-D3(BJ)": 8.9, "CCSD(T)": 10.0}, "agreement": "The 5 methods agree in sign, and span 1.8, or 22% of ωB97M-V's value. They share the structures and the model of the water, whose errors aren't in that spread.", "in_another_continuum": {"ωB97M-V in C-PCM": 10.8}}], "free_energy's_parts_kJ_per_mol": {"ωB97M-V energy in a vacuum": -1247.5, "ωB97M-V SMD solvation": 1212.0, "B3LYP-D4 nuclear motion, with spin and symmetry": -11.6, "total with no outer waters": -47.0, "ωB97M-V change to the model with outer waters": 61.9, "total with 12 outer waters": 14.9}, "species": [{"species": "[Ga(H₂O)₆]³⁺", "spin": "singlet", "coordination_number": 6, "shape": "octahedral", "bonds_to_the_centre": [{"donor": "H₂O", "B3LYP-D4_lengths_Å": [1.991, 1.992, 1.993, 1.997, 1.997, 1.997], "ωB97M-V_bond_orders": [0.4, 0.4, 0.4, 0.41, 0.41, 0.41]}], "ωB97M-V_charges_e": {"Ga": 1.45, "H₂O, on average": 0.26}, "most_positive_proton": {"on": "O", "ωB97M-V_charge_e": 0.459, "B3LYP-D4_bond_length_Å": 0.974}, "ωB97M-V_levels_eV": {"highest filled": -13.334, "lowest empty": 0.024}, "ωB97M-V_dipole_D": 5.44, "ωB97M-V_SMD_solvation_energy_kJ_per_mol": -2002.0, "CCSD_T1_diagnostic": 0.0099, "B3LYP-D4_zero_point_energy_kJ_per_mol": 399.4, "symmetry_number": 24, "searched": {"relaxations by the learned potential": 264, "constitutions ranked by DFT": 7, "forms that DFT began to relax": 4}, "its_clusters_with_outer_waters": [{"hydrogen_bonds_given_to_the_outer_waters": 12, "hydrogen_bonds_taken_from_them": 1, "ωB97M-V_charge_on_them_e": 1.03, "B3LYP-D4_bonds_to_the_centre_Å": {"H₂O": [1.981, 1.985, 1.989, 1.994, 2.031, 2.034]}, "ωB97M-V_chemical_potential_less_that_with_no_outer_waters_kJ_per_mol": -91.6}, {"hydrogen_bonds_given_to_the_outer_waters": 12, "hydrogen_bonds_taken_from_them": 2, "ωB97M-V_charge_on_them_e": 1.04, "B3LYP-D4_bonds_to_the_centre_Å": {"H₂O": [1.981, 1.982, 1.991, 1.997, 2.013, 2.026]}, "ωB97M-V_chemical_potential_less_that_with_no_outer_waters_kJ_per_mol": -92.7}, {"hydrogen_bonds_given_to_the_outer_waters": 12, "hydrogen_bonds_taken_from_them": 1, "ωB97M-V_charge_on_them_e": 1.04, "B3LYP-D4_bonds_to_the_centre_Å": {"H₂O": [1.988, 1.988, 1.991, 1.993, 2.008, 2.031]}, "ωB97M-V_chemical_potential_less_that_with_no_outer_waters_kJ_per_mol": -103.5}]}, {"species": "Br⁻", "spin": "singlet", "ωB97M-V_most_negative_donor's_charge_e": -1.0, "ωB97M-V_levels_eV": {"highest filled": -8.432, "lowest empty": 1.622}, "ωB97M-V_dipole_D": 0.0, "ωB97M-V_SMD_solvation_energy_kJ_per_mol": -253.0, "CCSD_T1_diagnostic": 0.0053, "B3LYP-D4_zero_point_energy_kJ_per_mol": 0.0, "symmetry_number": 1, "its_clusters_with_outer_waters": [{"hydrogen_bonds_given_to_the_outer_waters": 0, "hydrogen_bonds_taken_from_them": 4, "ωB97M-V_charge_on_them_e": -0.25, "ωB97M-V_chemical_potential_less_that_with_no_outer_waters_kJ_per_mol": -22.8}, {"hydrogen_bonds_given_to_the_outer_waters": 0, "hydrogen_bonds_taken_from_them": 5, "ωB97M-V_charge_on_them_e": -0.27, "ωB97M-V_chemical_potential_less_that_with_no_outer_waters_kJ_per_mol": -19.4}, {"hydrogen_bonds_given_to_the_outer_waters": 0, "hydrogen_bonds_taken_from_them": 4, "ωB97M-V_charge_on_them_e": -0.24, "ωB97M-V_chemical_potential_less_that_with_no_outer_waters_kJ_per_mol": -23.0}]}, {"species": "[GaBr(H₂O)₅]²⁺", "spin": "singlet", "coordination_number": 6, "shape": "octahedral", "opposite_each_other": ["Br and H₂O", "H₂O and H₂O", "H₂O and H₂O"], "bonds_to_the_centre": [{"donor": "Br", "B3LYP-D4_lengths_Å": [2.401], "ωB97M-V_bond_orders": [0.85]}, {"donor": "H₂O", "B3LYP-D4_lengths_Å": [2.022, 2.033, 2.033, 2.043, 2.046], "ωB97M-V_bond_orders": [0.38, 0.38, 0.37, 0.36, 0.36]}], "ωB97M-V_charges_e": {"Ga": 1.19, "Br": -0.39, "H₂O, on average": 0.24}, "most_positive_proton": {"on": "O", "ωB97M-V_charge_e": 0.455, "B3LYP-D4_bond_length_Å": 0.974}, "ωB97M-V_levels_eV": {"highest filled": -10.333, "lowest empty": 0.08}, "ωB97M-V_dipole_D": 18.12, "ωB97M-V_SMD_solvation_energy_kJ_per_mol": -1012.2, "CCSD_T1_diagnostic": 0.0099, "B3LYP-D4_zero_point_energy_kJ_per_mol": 333.5, "symmetry_number": 4, "searched": {"relaxations by the learned potential": 132, "constitutions ranked by DFT": 4, "forms that DFT began to relax": 6}, "B3LYP-D4_harmonic_wavenumbers_cm⁻¹": "44 104 116 126 144 147 155 161 169 179 183 192 217 227 236 321 331 389 389 409 457 468 483 510 541 712 713 725 739 745 1580 1586 1587 1590 1594 3706 3709 3711 3712 3720 3781 3782 3784 3786 3793", "B3LYP-D4_atoms_Å": "Ga 0.000 0.000 0.000; Br 1.728 -1.114 -1.240; O -1.479 0.953 1.037; O 0.621 -0.735 1.790; O -1.327 -1.533 -0.145; O -0.873 0.831 -1.624; O 1.007 1.746 0.355; H -1.195 1.697 1.597; H -2.069 0.399 1.578; H 1.561 -0.973 1.879; H 0.384 -0.222 2.584; H -2.222 -1.299 -0.451; H -1.439 -2.072 0.658; H -1.396 1.639 -1.472; H -0.314 0.998 -2.404; H 1.328 2.239 -0.421; H 1.753 1.686 0.978", "its_clusters_with_outer_waters": [{"hydrogen_bonds_given_to_the_outer_waters": 9, "hydrogen_bonds_taken_from_them": 1, "ωB97M-V_charge_on_them_e": 0.8, "B3LYP-D4_bonds_to_the_centre_Å": {"Br": [2.459], "H₂O": [2.004, 2.008, 2.022, 2.023, 2.051]}, "ωB97M-V_chemical_potential_less_that_with_no_outer_waters_kJ_per_mol": -64.8}], "the_first_cluster's_B3LYP-D4_atoms_Å": "Ga 0.000 0.000 0.000; Br 1.312 -0.935 -1.858; O -1.194 0.925 1.344; O 0.857 -1.206 1.351; O -1.445 -1.388 -0.121; O -0.986 1.229 -1.313; O 1.374 1.406 0.475; H -0.886 1.630 1.973; H -2.048 0.551 1.685; H 1.857 -1.188 1.360; H 0.559 -1.068 2.288; H -2.283 -1.077 -0.564; H -1.684 -1.787 0.764; H -1.489 1.878 -0.791; H -0.418 1.776 -1.945; H 1.137 2.350 0.245; H 1.607 1.391 1.441; O 0.091 -0.820 3.884; H 0.374 -1.379 4.622; H -0.647 -0.241 4.223; O 0.713 3.886 -0.223; H 1.231 4.624 0.131; H -0.227 4.040 0.058; O -0.466 2.767 3.151; H 0.478 2.507 3.253; H -0.475 3.697 2.880; O -2.012 -2.358 2.312; H -2.173 -3.324 2.452; H -1.302 -2.093 2.926; O -1.882 4.138 0.530; H -2.161 3.310 0.954; H -2.505 4.265 -0.202; O 0.517 2.838 -2.737; H 0.681 3.406 -1.948; H 0.024 3.393 -3.360; O -3.412 -0.069 2.470; H -4.300 -0.004 2.088; H -3.148 -1.020 2.429; O 1.829 1.331 3.160; H 1.384 0.539 3.534; H 2.701 1.382 3.578; O -2.548 -5.015 2.595; H -3.056 -5.221 3.396; H -1.764 -5.585 2.652; O -1.891 0.856 4.641; H -2.579 0.596 3.993; H -1.495 1.664 4.253; O 3.518 -1.196 1.342; H 3.891 -1.147 2.237; H 3.840 -0.395 0.899; O -3.477 -0.398 -1.534; H -2.941 0.369 -1.804; H -4.226 -0.019 -1.047"}], "run_times": ["a search by a learned potential (OrbMol-v2, with a cheap continuum), with single points by B3LYP-D4 in C-PCM water in PySCF, 2 runs (3 to 22 atoms): 18 to 231 s each on 8 vCPUs (AMD EPYC).", "relaxation of the likeliest forms by B3LYP-D4 in C-PCM water, in PySCF, 2 runs (17 to 19 atoms): 287 to 378 s each on 8 vCPUs (AMD EPYC).", "a search by a learned potential (OrbMol-v2, with a cheap continuum), with single points and forces by B3LYP-D4 in C-PCM water in PySCF, 2 runs (17 to 22 atoms): 124 to 190 s each on 8 vCPUs (AMD EPYC, Intel Xeon).", "relaxation of the likeliest forms by B3LYP-D4 in C-PCM water, in PySCF (3 atoms): 17 s on 4 vCPUs (AMD EPYC).", "vibrations by B3LYP-D4 in C-PCM water, in PySCF (3 atoms): 5 s on 4 vCPUs (AMD EPYC).", "def2-TZVPD single points in PySCF, in four functionals in SMD water, and in ωB97M-V also in C-PCM and a vacuum, 7 runs (1 to 19 atoms): 11 to 355 s each on 4 vCPUs (AMD EPYC, Intel Xeon).", "vibrations by B3LYP-D4 in C-PCM water, in PySCF, 2 runs (17 to 19 atoms): 286 to 291 s each on 16 vCPUs (AMD EPYC, Intel Xeon).", "a search of outer waters by a learned potential (OrbMol-v2, with a cheap continuum), 7 runs (37 to 55 atoms): 426 to 1,112 s each on 32 vCPUs (AMD EPYC, Intel Xeon).", "relaxation with outer waters by B3LYP-D4 in C-PCM water, in PySCF, 7 runs (37 to 55 atoms): 309 to 1,029 s each on 16 vCPUs (AMD EPYC, Intel Xeon).", "vibrations with outer waters by B3LYP-D4 in C-PCM water, in PySCF, 11 runs (37 to 55 atoms): 790 to 3,749 s each on 32 vCPUs (AMD EPYC, Intel Xeon).", "def2-TZVPD single points in PySCF, in three functionals in SMD water, 4 runs (53 to 55 atoms): 912 to 1,249 s each on 16 vCPUs (AMD EPYC).", "single point by B3LYP-D4 in C-PCM water, in PySCF (1 atoms): 13 s on 4 vCPUs (AMD EPYC).", "def2-TZVPD single points in PySCF, in three functionals in SMD water, 3 runs (37 atoms): 606 to 923 s each on 8 vCPUs (AMD EPYC)."]}